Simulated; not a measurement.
{"formula": "AgMnS2", "space_group": "P-1", "property": "effective masses", "method": {"name": "r²SCAN without spin–orbit coupling or phonons, as the bare bands' conductivity masses, averaged over each edge's carriers at 300 K", "program": "The DFT code and BoltzTraP2 26.3.1", "known_error": "We have no test on magnets, whose masses depend strongly on the functional."}, "notes": ["A carrier's mass is the harmonic mean over directions.", "The distance to the next band is the least at one k-point, among the states within 0.1 eV of the edge.", "The moments are held in their order, which a real crystal may have lost at 300 K. Another order, even of nearly the same energy, can halve or double a heavy mass.", "The remaining notes are on the crystal's structure and ground state.", "The crystal's structure is within 0.1 Å of space group C2/m.", "r²SCAN can choose the wrong magnetic order, or give one to a crystal that really has none."], "caution": "Some of these results are doubtful; see the notes after them.", "structure": {"cell": {"a": 3.414, "b": 3.767, "c": 6.61, "alpha": 98.46, "beta": 90.56, "gamma": 116.89}, "sites": [["Ag", "1a", 0, 0, 0], ["Mn", "1f", 0.5, 0, 0.5], ["S", "2i", 0.1759, 0.3473, 0.7056]], "relaxed_in": "r²SCAN", "starting_structure": "a calculated one from the Alexandria database"}, "values": {"electron_mass_mₑ": 0.45, "electron_masses_by_direction_mₑ": {"at 21° from [1−1−1]": 0.24, "at 27° from [111]": 0.45, "at 19° from [01−1]": 3.5}, "electron_density_of_states_mass_mₑ": 0.8, "effective_density_of_conduction_states_at_300_K_per_cm3": 1.8e+19, "distance_to_the_next_conduction_band_of_its_spin_eV": 1.56, "hole_mass_mₑ": 0.76, "hole_masses_by_direction_mₑ": {"at 16° from b": 0.49, "at 16° from the normal to the bc plane": 0.85, "at 12° from the normal to the ab plane": 1.4}, "hole_density_of_states_mass_mₑ": 1.3, "effective_density_of_valence_states_at_300_K_per_cm3": 3.8e+19, "distance_to_the_next_valence_band_of_its_spin_eV": 0.37}, "ground_state": {"method": "r²SCAN", "program": "dft", "energy_above_hull_meV_per_atom": 2, "magnetic_order": "antiferromagnetic"}, "notes_on_the_results": {"notes": ["The gap of these bands, 0.28 eV, is well under HSE06's, 0.67, but HSE06 can overstate the gaps of such compounds, so either may be the nearer.", "The real crystal may be a metal, without these band edges.", "The magnetic cell is twice as large as the crystal's primitive cell. That folds the bands, so the next band can be the same one, brought from another wavevector.", "The remaining notes are on the crystal's structure and ground state.", "The crystal's relaxation began in space group C2/m with 4 atoms in the primitive cell, and didn't keep that symmetry.", "Against the structure on which the magnetic orders were first compared, the lowest one's relaxation strains the crystal by up to 9.6% and shifts atoms by up to 0.34 Å.", "Calculated moments can open a gap as narrow as this crystal's in one that is really a metal, as r²SCAN's do in TaSe₂, though a real gap may also be wider."]}, "run_times": {"this_property": ["r²SCAN single point with band energies, 6 runs (8 atoms, 270 k-points, spin-polarised): from 9 s (bands at 1 k-point) to 37 s (bands at 254 k-points) on 16 vCPUs (Intel Xeon), summing to 2.4 min.", "BoltzTraP2, band interpolation and Boltzmann transport (8 atoms, 6 bands, 689 irreducible k-points): 13 s on 4 vCPUs (Intel Xeon).", "Together these used 39 vCPU-minutes."]}}